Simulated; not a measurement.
{"formula": "Ca2MgAs2", "space_group": "Cmc2_1", "property": "phonon spectrum", "method": {"name": "harmonic phonons by finite displacements in r²SCAN+rVV10", "program": "The DFT code for the forces and phonopy 4.13 for the interpolation, with our own scripts for the force constants and sums", "known_error": "In our tests of r²SCAN on insulators without moments, the highest optical frequency at Γ, without any longitudinal shift, was typically 1.3% from the measured one (91 crystals) and the entropy at 298 K 1.2% (62), with nine in ten within about 6 and 4%, but one soft polar mode was 30% too low."}, "notes": ["The force constants are from frozen waves at 12 distinct wavevectors, on a superlattice that is at least 14 Å across.", "The LO–TO splitting is from Born charges and ε∞ found by perturbation theory with r²SCAN.", "The optical frequencies at Γ are without the shift of the longitudinal modes.", "The sums over the modes are given whether or not the crystal survives to each temperature, and leave out anharmonicity and thermal expansion.", "An instability between the calculated wavevectors could be missed, as could a weak one to a uniform strain.", "The Debye temperature is that of a Debye spectrum with the same mean frequency, and can lie far from the usual one, which rests on the sound waves.", "The dispersion's lines are in the reciprocal axes of the conventional cell, and run from Γ up to the wave that doubles the primitive cell. A point with * is interpolated, which is least sure for the lowest branches, and can make a real mode imaginary. At ζ = 0 the longitudinal modes have their shift for that direction.", "Wavevectors q are in the reciprocal axes of the conventional cell. After ≡ comes the shortest equivalent one.", "The remaining notes are on the crystal's structure and ground state.", "The gap in r²SCAN+rVV10 is typically 20 to 30% too narrow, by our tests."], "values": {"has_imaginary_modes": false, "highest_frequency_cm-1": 337, "optical_frequencies_at_gamma_cm-1": [93, 103, 109, 116, 117, 125, 128, 135, 148, 155, 158, 160, 166, 168, 173, 187, 190, 192, 192, 196, 220, 221, 279, 292, 306, 313, 313], "highest_longitudinal_frequency_at_gamma_cm-1": 334, "frequencies_at_zone_boundary_cm-1": {"q = (1, 0, 1/2) ≡ (0, 1, 1/2)": [42, 42, 84, 84, 105, 105, 109, 109, 120, 120, 147, 147, 159, 159, 165, 165, 177, 177, 180, 180, 185, 185, 222, 222, 265, 265, 306, 306, 313, 313], "q = (0, 0, 1/2)": [46, 46, 74, 74, 77, 77, 124, 124, 124, 124, 147, 147, 155, 155, 163, 163, 177, 177, 183, 183, 192, 192, 218, 218, 266, 266, 308, 308, 313, 313], "q = (1, 0, 0) ≡ (0, 1, 0)": [49, 60, 76, 79, 88, 103, 115, 116, 117, 128, 133, 146, 151, 159, 166, 166, 169, 180, 188, 188, 189, 194, 215, 224, 246, 274, 304, 304, 312, 314], "q = (1/2, 1/2, 1/2)": [59, 59, 103, 103, 111, 111, 127, 127, 135, 135, 150, 150, 161, 161, 164, 164, 177, 177, 189, 189, 197, 197, 204, 204, 245, 245, 295, 295, 329, 329], "q = (1/2, 1/2, 0)": [82, 89, 100, 107, 109, 116, 119, 128, 137, 143, 145, 149, 151, 160, 161, 163, 167, 180, 181, 189, 197, 198, 205, 214, 237, 243, 286, 303, 317, 336]}, "dispersion_cm-1": {"(ζ, 0, 0)": {"ζ = 0": [0, 0, 0, 93, 103, 109, 116, 120, 125, 128, 135, 148, 155, 158, 160, 167, 168, 173, 187, 190, 192, 196, 220, 221, 238, 279, 292, 306, 313, 334], "ζ = 1/2*": [82, 89, 100, 104, 114, 117, 117, 127, 137, 143, 145, 147, 150, 158, 164, 166, 168, 176, 185, 185, 198, 200, 205, 213, 236, 243, 286, 302, 318, 335], "ζ = 1": [49, 60, 76, 79, 88, 103, 115, 116, 117, 128, 133, 146, 151, 159, 166, 166, 169, 180, 188, 188, 189, 194, 215, 224, 246, 274, 304, 304, 312, 314]}, "(0, ζ, 0)": {"ζ = 0": [0, 0, 0, 93, 104, 109, 116, 117, 125, 128, 137, 150, 155, 158, 160, 167, 172, 173, 190, 192, 192, 196, 220, 220, 237, 280, 302, 306, 313, 313], "ζ = 1/2*": [31, 33, 51, 91, 101, 102, 112, 116, 125, 130, 135, 147, 154, 156, 165, 167, 168, 177, 190, 190, 191, 195, 216, 224, 241, 277, 303, 305, 313, 314], "ζ = 1": [49, 60, 76, 79, 88, 103, 115, 116, 117, 128, 133, 146, 151, 159, 166, 166, 169, 180, 188, 188, 189, 194, 215, 224, 246, 274, 304, 304, 312, 314]}, "(0, 0, ζ)": {"ζ = 0": [0, 0, 0, 95, 103, 109, 117, 120, 128, 128, 135, 148, 155, 158, 160, 167, 168, 176, 187, 191, 192, 196, 212, 221, 253, 279, 292, 308, 313, 313], "ζ = 1/4*": [31, 39, 41, 85, 86, 99, 109, 119, 128, 140, 142, 147, 152, 158, 160, 166, 174, 175, 185, 190, 191, 193, 216, 219, 256, 275, 299, 310, 313, 313], "ζ = 1/2": [46, 46, 74, 74, 77, 77, 124, 124, 124, 124, 147, 147, 155, 155, 163, 163, 177, 177, 183, 183, 192, 192, 218, 218, 266, 266, 308, 308, 313, 313]}}, "density_of_states": {"bin_width_cm-1": 20, "percent_of_modes": [0, 1, 3, 3, 7, 8, 12, 12, 14, 13, 6, 2, 4, 1, 4, 4, 5]}, "mean_frequency_cm-1": 174, "mean_frequency_by_element_cm-1": {"Ca": 167, "Mg": 253, "As": 142}, "debye_temperature_of_the_mean_frequency_K": 334, "widest_gap_cm-1": 0, "zero_point_energy_meV_per_atom": 32.4, "vibrational_free_energy_meV_per_atom": {"50 K": 32, "100 K": 29, "200 K": 11, "298 K": -18, "600 K": -149, "1000 K": -381}, "vibrational_entropy_J_per_K_mol_atoms": {"50 K": 2.9, "100 K": 10.4, "200 K": 23.4, "298 K": 32.5, "600 K": 49.3, "1000 K": 61.9}, "isochoric_heat_capacity_J_per_K_mol_atoms": {"50 K": 6.4, "100 K": 15.3, "200 K": 21.6, "298 K": 23.3, "600 K": 24.5, "1000 K": 24.8}, "isochoric_specific_heat_at_298_K_J_per_g_K": 0.459, "mean_on_site_force_constant_N_per_m": {"Ca": 73, "Mg": 100, "As": 102}, "rms_displacement_along_one_axis_at_298_K_Å": {"Ca": 0.108, "Mg": 0.1, "As": 0.095}, "rms_displacement_along_one_axis_at_0_K_Å": {"Ca": 0.054, "Mg": 0.057, "As": 0.044}, "rms_displacement_by_axis_at_298_K_Å": {"Ca": {"a": 0.099, "b": 0.109, "c": 0.115}, "Mg": {"a": 0.09, "b": 0.099, "c": 0.109}, "As": {"a": 0.082, "b": 0.094, "c": 0.108}}}, "structure": {"cell": {"a": 4.284, "b": 16.198, "c": 7.205}, "sites": [["Ca", "4a", 0, 0.0345, 0], ["Ca", "4a", 0, 0.2013, 0.3364], ["Mg", "4a", 0, 0.4022, 0.157], ["As", "4a", 0, 0.1767, 0.7513], ["As", "4a", 0, 0.4383, 0.7918]], "relaxed_in": "r²SCAN+rVV10", "starting_structure": "a calculated one, made by putting other elements into a structure from the Materials Project or the Crystallography Open Database and relaxing it with the learned potential PET-OMat"}, "ground_state": {"method": "r²SCAN+rVV10", "program": "dft", "energy_above_hull_meV_per_atom": 0, "magnetic_order": "none"}, "notes_on_the_results": {"notes": ["The zone's boundary is listed only where a wave doubles the cell. The softest mode there has 55% of its kinetic energy on As and 38% on Ca. Ca moves furthest.", "The spectrum has no gap wider than 6 cm⁻¹."]}, "run_times": {"this_property": ["r²SCAN+rVV10 single point (10 atoms, 192 k-points): 48 s on 4 vCPUs (Intel Xeon).", "r²SCAN+rVV10 single point, 150 runs: from 11 s (10 atoms, 192 k-points) to 5.1 min (60 atoms, 32 k-points) on 16 vCPUs, summing to 3.8 h.", "r²SCAN DFPT permittivity and Born charges with their ground state (10 atoms, 60 k-points, further k-points of its own for the field's response): 27 s on 16 vCPUs (AMD EPYC).", "phonopy, phonon spectrum and thermal properties from given force constants (10 atoms): 2 s on 4 vCPUs (Intel Xeon).", "phonopy, phonon density of states from given force constants (10 atoms): 2 s on 4 vCPUs (Intel Xeon).", "phonopy, phonon dispersion from given force constants (10 atoms): 1 s on 4 vCPUs (Intel Xeon).", "Together these used 61 vCPU-hours."]}}